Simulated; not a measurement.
{"formula": "La13In2", "space_group": "P-1", "property": "magnetic ground state among collinear orders", "method": {"name": "r²SCAN", "program": "dft", "known_error": "On metals with no moment on V to Ni or in an f shell in our tests, it told rightly whether a magnet has a net moment or is an antiferromagnet in 4 of 7, gave moments to 7 of 18 that have no magnetic order, and made weak magnets' moments several times too large. Its competing phases and elements may have used any of our builds. Put on one zero, their energies agreed within 0.13 meV per atom in nine of ten, but about one magnetic run in fifty ended in another state."}, "notes": ["The moments are spins alone, and a site's is that within a sphere whose radius is about 0.4 of its atom's shortest bond.", "A label such as La2 counts that element's sites, in the structure's order."], "caution": "Some of these results are doubtful; see the notes after them.", "values": {"magnetic_order": "antiferromagnetic", "kind_of_order_is_decided_in_this_method": true, "net_moment_μB_per_formula_unit": 0.0, "site_moments_μB": {"La2": [0.24, -0.24], "La3": [0.14, -0.14], "La4": [0.09, -0.09], "La5": [0.15, -0.15], "La6": [0.18, -0.18], "La7": [0.19, -0.19], "In": [0.03, -0.03]}, "list_of_orders": [{"order": "the ground state's order (spins opposed in all of the La6–La6 pairs at 3.34 Å, all of the La2–La7 pairs at 3.73 Å, none of the La7–La7 pairs at 3.78 Å and none of the La2–La5 pairs at 4.16 Å)", "energy_meV_per_magnetic_atom": -15.1}, {"order": "spins opposed in none of the La2–La7 pairs at 3.73 Å and all of the La7–La7 pairs at 3.78 Å (0.2 μB on only half of the La)", "energy_meV_per_magnetic_atom": -10.9}, {"order": "parallel spins on La7 with La2 opposed (0.2 μB on only 1/4 of the La)", "energy_meV_per_magnetic_atom": 0}]}, "structure": {"cell": {"a": 6.708, "b": 8.911, "c": 10.105, "alpha": 68.68, "beta": 77.06, "gamma": 81.73}, "sites": [["La", "1a", 0, 0, 0], ["La", "2i", 0.0552, 0.427, 0.7169], ["La", "2i", 0.2106, 0.1773, 0.2343], ["La", "2i", 0.2546, 0.5994, 0.9418], ["La", "2i", 0.2791, -0.023, 0.6428], ["La", "2i", 0.4401, 0.3714, 0.43], ["La", "2i", 0.4781, 0.7946, 0.1453], ["In", "2i", 0.1218, 0.778, 0.4473]], "relaxed_in": "r²SCAN", "starting_structure": "a calculated one from the Alexandria database"}, "ground_state": {"method": "r²SCAN", "program": "dft", "energy_above_hull_meV_per_atom": 34}, "notes_on_the_results": {"notes": ["By their coarse meshes of k-points, the list's energies can be several meV off.", "The crystal's relaxation moved far from the starting structure.", "Spins are opposed in all of the La6–La6 pairs at 3.36 Å and in none of the La3–La5 pairs at 3.53 Å. Only some starts reach its moments, and DFT often gives such a metal moments that the real one lacks, so this one's may not be real.", "This is the lowest state found from 23 collinear starts. The list's distances and energies, per magnetic atom, are from rougher runs with fewer k-points, on one structure from earlier in the search, far from the final one. With the two compared states relaxed and with the full k-points, this state lies 21 meV per magnetic atom below the state without moments. The list leaves out further states, from +10.0 up. The atoms that count as magnetic here are 77% of the La.", "A start with parallel spins that is relaxed from this order's structure ends 13.5 meV per magnetic atom above it. So the larger difference holds a change of structure, and isn't only a coupling of the spins."]}}